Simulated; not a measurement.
{"material": "amorphous Si₈₈Mg₁₂ oxynitride with 87% N", "family": "silicate glasses and oxynitrides", "design": {"base": "Si", "second": "Mg", "second_percent": 12, "third": null, "third_percent": 0, "fourth": null, "fourth_percent": 0, "nitrogen": 87}, "nominal_atomic_percent": {"Mg": 5.19, "N": 49.34, "O": 7.37, "Si": 38.09}, "method": "One cell of this glass, which learned potentials quenched from the melt and DFT then relaxed. One cell's values scatter about the glass's. Springs kept the hot anions from pairing. So fast a quench leaves more disorder than a real glass has, and the composition may really crystallise or unmix. VASP then calculated the cells in r²SCAN+rVV10 at one k-point, without spin. A cell counts as relaxed if no force is over 0.15 eV/Å. A learned potential proposes how the ions follow a strain or a field, and directions in which it slides are pinned. That can leave one cell's modulus a fifth too high. The moduli are Voigt's averages, an upper bound. Neighbours are counted within 1.32 times the cation's usual distance to its three nearest anions, and their means are over the cations. The mean bond length averages each kind of bond's median. The formation energy is from the elements' crystals and molecules, whose runs had their own cutoff and k-meshes, with no correction. The electrons' responses are plain r²SCAN's. The spectrum is of independent electrons on a finer mesh, with the empty bands raised by HSE06's shift. Tauc's line is fitted where α is 30,000 to 200,000 per cm, and no gap is given where it ends well below the cells' lowest transitions. The index is at 633 nm, from ε∞ in a finite field, with that spectrum's dispersion.", "check_against_measurements": {"summary": "Against measurements on dense films and bulk glasses of oxides and oxynitrides, this method's mean error, and its root-mean-square error in a change, were: density 1% low and 5% (45 cases); Young's modulus 18% low and 21% (29 cases); index 1% high and 3% (34 cases); dielectric constant κ 3% low and 37% (76 cases); Tauc gap 13% low and 23% (31 cases, and 1 with no value). Over amorphous materials of all sorts, they were 1% high and 2% for 50 bond lengths, and 1% high and 13% for 53 coordination numbers. No formation energy or thermal conductivity was compared.", "properties": {"density": {"bar": "met", "least_change_taken_as_resolved": "12%"}, "Young's modulus": {"bar": "missed, with an error in a change of 21% (23% among films), against a bar of 11% and 64% for predicting no change", "least_change_taken_as_resolved": "26%"}, "refractive index": {"bar": "missed, with an error in a change of 4.1% among films, against a bar of 3.5% and 19% for predicting no change", "least_change_taken_as_resolved": "7%"}, "dielectric constant κ": {"bar": "missed, with an error in a change of 37% (45% among films), against a bar of 15% and 90% for predicting no change", "least_change_taken_as_resolved": "45%"}, "Tauc gap": {"bar": "missed, with an error in a change of 23%, against a bar of 9% and 39% for predicting no change", "least_change_taken_as_resolved": "26%"}, "mean bond length": {"bar": "missed, with an error in a change of 2.7% among films, against a bar of 2% and 22% for predicting no change", "least_change_taken_as_resolved": "4%"}, "mean coordination number": {"bar": "missed, with an error in a change of 13% (15% among films), against a bar of 10% and 69% for predicting no change", "least_change_taken_as_resolved": "17%"}}}, "atoms_in_the_cell": {"Mg": 5, "N": 48, "O": 7, "Si": 37}, "density_g_per_cm3": 3.047, "youngs_modulus_gpa": 238.84, "mean_coordination": 4.0, "mean_bond_length_angstrom": 1.775, "formation_energy_ev_per_atom": -1.332, "static_dielectric_constant": 8.494, "refractive_index": 1.98, "tauc_gap_ev": 4.752, "bulk_modulus_gpa": 155.127, "shear_modulus_gpa": 96.044, "electronic_dielectric_constant": 3.817, "hse06_gap_between_levels_at_gamma_ev": 4.52, "failures": [], "structure_from_the_learned_potential": {"cubic_cell_side_angstrom": 10.203, "positions_angstrom": {"Mg": [[7.335, 2.523, 0.72], [5.411, 9.745, 6.294], [2.954, 0.919, 7.291], [7.281, 5.193, 6.813], [2.63, 3.956, 2.441]], "N": [[1.503, 3.754, 0.345], [5.111, 4.934, 6.095], [0.983, 4.432, 7.897], [7.127, 6.882, 0.978], [7.93, 3.294, 6.822], [0.463, 2.242, 6.286], [2.594, 9.5, 2.521], [2.978, 8.526, 10.103], [6.41, 8.893, 9.474], [4.303, 6.15, 0.964], [4.65, 7.459, 7.805], [3.437, 5.245, 3.858], [9.24, 5.111, 10.005], [6.816, 0.793, 3.503], [1.745, 6.227, 9.618], [4.742, 9.367, 4.458], [4.434, 10.142, 8.168], [0.702, 5.468, 5.117], [6.472, 4.332, 0.172], [7.06, 8.694, 6.855], [2.419, 0.468, 5.087], [9.048, 3.38, 4.3], [3.965, 3.289, 0.786], [9.764, 7.602, 0.184], [9.445, 9.529, 8.297], [8.374, 9.659, 0.995], [9.286, 2.822, 1.518], [5.694, 8.652, 1.952], [0.608, 10.088, 0.672], [7.15, 6.304, 8.454], [8.4, 0.761, 5.84], [9.108, 6.166, 2.965], [3.85, 4.856, 8.755], [2.635, 6.074, 6.544], [0.031, 6.882, 7.661], [7.654, 8.658, 3.939], [1.63, 6.849, 1.953], [5.837, 1.176, 0.443], [6.067, 6.324, 3.491], [2.093, 8.977, 7.386], [2.174, 7.813, 4.584], [3.061, 1.042, 0.658], [7.037, 0.943, 8.138], [9.573, 0.753, 3.364], [1.372, 2.696, 3.509], [4.315, 1.537, 3.043], [5.549, 1.951, 5.723], [2.18, 2.169, 8.536]], "O": [[0.042, 8.506, 2.74], [0.199, 8.982, 5.839], [3.04, 2.897, 5.918], [5.758, 3.652, 3.72], [5.283, 2.943, 7.859], [8.156, 5.917, 5.152], [9.741, 2.554, 9.048]], "Si": [[0.04, 6.354, 9.329], [0.333, 8.544, 7.416], [1.745, 8.169, 3.025], [9.957, 3.553, 0.177], [5.812, 0.287, 9.198], [3.559, 0.118, 3.73], [6.08, 9.365, 3.442], [8.031, 10.002, 7.286], [7.701, 6.913, 3.846], [4.813, 4.621, 0.057], [8.987, 2.461, 5.815], [9.728, 9.997, 2.011], [1.835, 9.123, 5.647], [2.757, 6.929, 0.579], [5.706, 2.011, 4.006], [2.305, 9.808, 0.844], [9.421, 5.096, 4.34], [4.58, 3.25, 6.391], [5.629, 6.882, 1.872], [2.581, 2.451, 10.129], [2.159, 4.695, 9.116], [10.059, 7.022, 1.808], [6.417, 7.783, 8.148], [0.978, 5.702, 6.803], [6.994, 8.609, 0.806], [4.114, 5.887, 7.346], [8.226, 0.12, 4.267], [0.725, 2.741, 7.912], [9.912, 2.482, 3.055], [3.545, 8.689, 8.431], [6.652, 2.263, 7.16], [7.49, 5.64, 9.986], [9.564, 9.272, 9.974], [4.501, 1.686, 1.293], [1.743, 2.161, 5.068], [2.372, 6.08, 4.848], [5.079, 5.094, 4.256]]}}, "structure_relaxed_by_dft": {"cubic_cell_side_angstrom": 10.196, "positions_angstrom": {"Mg": [[7.333, 2.518, 0.73], [5.408, 9.737, 6.299], [2.953, 0.924, 7.27], [7.273, 5.192, 6.805], [2.635, 3.937, 2.423]], "N": [[1.505, 3.756, 0.35], [5.109, 4.937, 6.085], [0.969, 4.429, 7.896], [7.127, 6.886, 0.982], [7.938, 3.303, 6.831], [0.468, 2.24, 6.278], [2.59, 9.49, 2.519], [2.976, 8.527, 10.092], [6.402, 8.889, 9.461], [4.303, 6.152, 0.957], [4.647, 7.458, 7.801], [3.433, 5.232, 3.842], [9.232, 5.111, 10.012], [6.819, 0.79, 3.511], [1.741, 6.233, 9.598], [4.74, 9.362, 4.467], [4.43, 10.143, 8.159], [0.696, 5.457, 5.11], [6.47, 4.331, 0.188], [7.055, 8.69, 6.85], [2.41, 0.467, 5.08], [9.034, 3.372, 4.297], [3.966, 3.285, 0.783], [9.754, 7.599, 0.171], [9.44, 9.527, 8.29], [8.365, 9.656, 0.992], [9.275, 2.811, 1.519], [5.68, 8.647, 1.955], [0.609, 10.086, 0.672], [7.144, 6.296, 8.455], [8.389, 0.767, 5.843], [9.1, 6.155, 2.962], [3.849, 4.857, 8.749], [2.637, 6.054, 6.529], [0.025, 6.877, 7.643], [7.649, 8.646, 3.946], [1.623, 6.841, 1.944], [5.836, 1.172, 0.45], [6.063, 6.319, 3.491], [2.089, 8.96, 7.378], [2.178, 7.802, 4.577], [3.058, 1.05, 0.662], [7.042, 0.949, 8.144], [9.578, 0.748, 3.371], [1.371, 2.703, 3.504], [4.316, 1.529, 3.048], [5.566, 1.963, 5.722], [2.171, 2.156, 8.532]], "O": [[0.036, 8.499, 2.731], [0.192, 8.979, 5.823], [3.051, 2.875, 5.927], [5.75, 3.648, 3.714], [5.286, 2.941, 7.858], [8.15, 5.909, 5.155], [9.737, 2.546, 9.051]], "Si": [[0.031, 6.351, 9.309], [0.324, 8.538, 7.403], [1.737, 8.158, 3.021], [9.95, 3.552, 0.183], [5.81, 0.292, 9.192], [3.554, 0.112, 3.729], [6.078, 9.353, 3.445], [8.026, 9.998, 7.286], [7.698, 6.903, 3.844], [4.812, 4.621, 0.059], [8.981, 2.463, 5.816], [9.718, 10.001, 2.007], [1.834, 9.11, 5.637], [2.755, 6.929, 0.572], [5.708, 2.007, 4.004], [2.303, 9.807, 0.843], [9.41, 5.085, 4.332], [4.59, 3.255, 6.385], [5.627, 6.879, 1.872], [2.579, 2.449, 10.119], [2.156, 4.7, 9.109], [10.043, 7.008, 1.79], [6.41, 7.776, 8.141], [0.978, 5.696, 6.796], [6.978, 8.615, 0.804], [4.113, 5.885, 7.339], [8.231, 0.115, 4.273], [0.72, 2.735, 7.906], [9.906, 2.477, 3.055], [3.544, 8.69, 8.422], [6.663, 2.266, 7.165], [7.487, 5.638, 9.988], [9.555, 9.27, 9.968], [4.499, 1.686, 1.299], [1.743, 2.163, 5.062], [2.366, 6.065, 4.835], [5.073, 5.091, 4.246]]}}, "run_times": ["melt and quench on the learned potential PET-MAD-S 1.6 (with VASP's single points, to correct its pressure), 6 runs (97 to 102 atoms): 5,486 to 6,219 s each on 4 vCPUs (AMD EPYC, Intel Xeon).", "r²SCAN+rVV10 relaxation in VASP, 6 runs (97 to 102 atoms): 176 to 424 s each on 16 vCPUs (AMD EPYC, Intel Xeon).", "r²SCAN response to a field in VASP, 4 runs (97 to 102 atoms): 412 to 898 s each on 16 vCPUs (AMD EPYC).", "r²SCAN+rVV10 force constants in VASP, 4 runs (97 to 102 atoms): 405 to 697 s each on 16 vCPUs (AMD EPYC, Intel Xeon).", "r²SCAN+rVV10 elastic constants in VASP, 6 runs (97 to 102 atoms): 498 to 778 s each on 16 vCPUs (AMD EPYC, Intel Xeon).", "HSE06 levels in VASP, 4 runs (97 to 102 atoms): 107 to 198 s each on 16 vCPUs (AMD EPYC, Intel Xeon).", "r²SCAN optical spectrum in VASP, 4 runs (97 to 102 atoms): 346 to 650 s each on 16 vCPUs (AMD EPYC, Intel Xeon)."]}